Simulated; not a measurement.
{"material": "amorphous Zr₅₅Hf₄₅ oxide", "family": "amorphous high-κ oxides", "design": {"base": "Hf", "second": "Zr", "second_percent": 55, "third": null, "third_percent": 0, "fourth": null, "fourth_percent": 0, "nitrogen": 0}, "nominal_atomic_percent": {"Hf": 15.0, "O": 66.67, "Zr": 18.33}, "method": "One cell of this glass, which learned potentials quenched from the melt and DFT then relaxed. One cell's values scatter about the glass's. Springs kept the hot anions from pairing. So fast a quench leaves more disorder than a real glass has, and the composition may really crystallise or unmix. VASP then calculated the cells in r²SCAN+rVV10 at one k-point, without spin. A cell counts as relaxed if no force is over 0.15 eV/Å. A learned potential proposes how the ions follow a strain or a field, and directions in which it slides are pinned. That can leave one cell's modulus a fifth too high. The moduli are Voigt's averages, an upper bound. Neighbours are counted within 1.32 times the cation's usual distance to its three nearest anions, and their means are over the cations. The mean bond length averages each kind of bond's median. The formation energy is from the elements' crystals and molecules, whose runs had their own cutoff and k-meshes, with no correction. The electrons' responses are plain r²SCAN's. The spectrum is of independent electrons on a finer mesh, with the empty bands raised by HSE06's shift. Tauc's line is fitted where α is 30,000 to 200,000 per cm, and no gap is given where it ends well below the cells' lowest transitions. The index is at 633 nm, from ε∞ in a finite field, with that spectrum's dispersion.", "check_against_measurements": {"summary": "Against measurements on dense films and bulk glasses of oxides and oxynitrides, this method's mean error, and its root-mean-square error in a change, were: density 1% low and 5% (45 cases); Young's modulus 18% low and 21% (29 cases); index 1% high and 3% (34 cases); dielectric constant κ 3% low and 37% (76 cases); Tauc gap 13% low and 23% (31 cases, and 1 with no value). Over amorphous materials of all sorts, they were 1% high and 2% for 50 bond lengths, and 1% high and 13% for 53 coordination numbers. No formation energy or thermal conductivity was compared.", "properties": {"density": {"bar": "met", "least_change_taken_as_resolved": "12%"}, "Young's modulus": {"bar": "missed, with an error in a change of 21% (23% among films), against a bar of 11% and 64% for predicting no change", "least_change_taken_as_resolved": "26%"}, "refractive index": {"bar": "missed, with an error in a change of 4.1% among films, against a bar of 3.5% and 19% for predicting no change", "least_change_taken_as_resolved": "7%"}, "dielectric constant κ": {"bar": "missed, with an error in a change of 37% (45% among films), against a bar of 15% and 90% for predicting no change", "least_change_taken_as_resolved": "57%"}, "Tauc gap": {"bar": "missed, with an error in a change of 23%, against a bar of 9% and 39% for predicting no change", "least_change_taken_as_resolved": "26%"}, "mean bond length": {"bar": "missed, with an error in a change of 2.7% among films, against a bar of 2% and 22% for predicting no change", "least_change_taken_as_resolved": "4%"}, "mean coordination number": {"bar": "missed, with an error in a change of 13% (15% among films), against a bar of 10% and 69% for predicting no change", "least_change_taken_as_resolved": "17%"}}}, "known_limit": "In the comparison with measurements, five of nine films with much La or Zr had a calculated κ of 1.6 to 1.8 times the measured one, though two of LaLuO₃ had a third too little. So a rise in κ that comes from adding either may not be real.", "atoms_in_the_cell": {"Hf": 15, "O": 66, "Zr": 18}, "density_g_per_cm3": 6.774, "youngs_modulus_gpa": 111.423, "mean_coordination": 6.121, "mean_bond_length_angstrom": 2.104, "formation_energy_ev_per_atom": -3.649, "static_dielectric_constant": 18.348, "refractive_index": 2.077, "tauc_gap_ev": 5.339, "bulk_modulus_gpa": 101.8, "shear_modulus_gpa": 42.283, "electronic_dielectric_constant": 4.178, "hse06_gap_between_levels_at_gamma_ev": 5.276, "failures": [], "structure_from_the_learned_potential": {"cubic_cell_side_angstrom": 10.962, "positions_angstrom": {"Hf": [[0.535, 3.196, 5.376], [2.065, 3.537, 8.505], [3.236, 5.307, 3.935], [3.506, 9.027, 9.961], [7.72, 6.804, 2.698], [7.583, 9.236, 7.17], [6.508, 3.844, 8.551], [7.871, 2.608, 5.379], [8.435, 10.734, 3.825], [0.83, 0.353, 9.779], [5.106, 0.698, 3.304], [5.676, 7.001, 8.577], [10.214, 2.217, 2.294], [5.122, 6.752, 0.988], [2.128, 7.904, 2.307]], "O": [[1.554, 6.637, 3.947], [8.297, 9.897, 10.907], [0.306, 9.663, 10.688], [7.615, 7.845, 8.776], [4.868, 8.855, 8.615], [7.101, 6.806, 4.56], [7.385, 4.177, 4.21], [0.731, 4.367, 7.265], [8.428, 1.984, 3.426], [6.019, 1.61, 4.816], [2.922, 0.045, 10.091], [9.761, 0.946, 9.942], [4.431, 6.674, 4.992], [9.567, 3.667, 5.984], [5.96, 7.983, 2.646], [10.025, 7.059, 0.416], [7.265, 9.616, 5.17], [2.4, 3.899, 5.196], [8.555, 2.55, 0.852], [8.386, 8.804, 2.472], [0.775, 1.704, 6.633], [1.137, 1.735, 1.443], [6.136, 5.309, 1.995], [0.385, 1.435, 4.102], [8.183, 2.675, 8.827], [9.552, 9.452, 7.139], [3.594, 2.739, 7.552], [0.698, 10.503, 8.035], [4.732, 8.82, 0.632], [5.168, 5.307, 7.602], [10.756, 3.804, 0.879], [4.565, 9.934, 4.112], [5.972, 0.064, 10.857], [9.844, 0.155, 2.153], [3.686, 0.656, 1.798], [2.214, 8.09, 0.366], [10.08, 9.774, 4.43], [1.778, 5.05, 9.821], [6.785, 5.441, 9.77], [4.362, 6.715, 10.119], [3.676, 6.615, 2.349], [5.89, 2.353, 9.748], [7.161, 7.382, 0.566], [5.647, 2.32, 1.776], [9.536, 6.563, 3.738], [7.804, 5.316, 7.164], [1.328, 5.858, 1.244], [1.943, 9.719, 3.07], [1.026, 9.143, 5.871], [10.349, 7.084, 8.85], [4.85, 4.244, 4.641], [10.801, 3.888, 3.436], [7.169, 10.884, 8.114], [6.314, 3.225, 6.611], [0.786, 2.471, 9.592], [3.239, 2.98, 10.444], [2.923, 3.979, 2.403], [0.105, 8.041, 2.383], [3.369, 1.418, 4.369], [1.959, 7.992, 8.851], [10.578, 6.915, 6.291], [9.533, 4.861, 9.342], [6.785, 10.81, 2.59], [8.922, 0.821, 5.645], [6.152, 7.738, 6.661], [8.612, 5.172, 1.693]], "Zr": [[10.787, 0.013, 6.087], [6.186, 5.457, 5.715], [6.659, 9.439, 1.09], [0.381, 8.443, 7.657], [2.021, 0.682, 3.0], [10.529, 5.596, 2.255], [1.905, 3.794, 0.785], [9.919, 9.38, 1.142], [7.598, 0.773, 9.777], [5.57, 8.348, 4.658], [4.284, 2.678, 5.702], [8.512, 6.588, 10.073], [9.748, 3.003, 10.145], [10.91, 7.927, 4.52], [0.956, 6.824, 10.325], [9.805, 5.315, 7.283], [7.177, 3.568, 2.226], [4.518, 1.525, 0.1]]}}, "structure_relaxed_by_dft": {"cubic_cell_side_angstrom": 10.963, "positions_angstrom": {"Hf": [[0.534, 3.201, 5.367], [2.075, 3.549, 8.502], [3.247, 5.297, 3.936], [3.517, 9.0, 9.953], [7.725, 6.793, 2.703], [7.565, 9.246, 7.183], [6.495, 3.838, 8.557], [7.875, 2.618, 5.384], [8.426, 10.731, 3.833], [0.83, 0.358, 9.8], [5.105, 0.715, 3.29], [5.691, 7.003, 8.573], [10.208, 2.213, 2.295], [5.132, 6.75, 0.988], [2.146, 7.903, 2.308]], "O": [[1.569, 6.629, 3.947], [8.304, 9.908, 10.922], [0.301, 9.665, 10.703], [7.623, 7.862, 8.778], [4.914, 8.874, 8.628], [7.092, 6.811, 4.556], [7.383, 4.184, 4.219], [0.733, 4.369, 7.249], [8.431, 2.0, 3.426], [6.028, 1.619, 4.808], [2.921, 0.027, 10.093], [9.768, 0.954, 9.954], [4.422, 6.672, 4.987], [9.571, 3.673, 5.982], [5.959, 7.975, 2.638], [10.02, 7.053, 0.432], [7.25, 9.621, 5.179], [2.409, 3.896, 5.2], [8.547, 2.54, 0.842], [8.376, 8.802, 2.476], [0.787, 1.703, 6.623], [1.112, 1.715, 1.42], [6.134, 5.297, 1.998], [0.38, 1.441, 4.096], [8.188, 2.684, 8.826], [9.533, 9.444, 7.129], [3.619, 2.757, 7.567], [0.665, 10.514, 8.049], [4.732, 8.812, 0.637], [5.167, 5.304, 7.607], [10.756, 3.805, 0.88], [4.571, 9.934, 4.073], [5.962, 0.055, 10.861], [9.842, 0.154, 2.167], [3.675, 0.66, 1.791], [2.213, 8.094, 0.369], [10.063, 9.757, 4.431], [1.768, 5.057, 9.821], [6.783, 5.451, 9.761], [4.352, 6.747, 10.109], [3.684, 6.598, 2.343], [5.9, 2.356, 9.771], [7.162, 7.376, 0.568], [5.646, 2.305, 1.77], [9.54, 6.573, 3.731], [7.803, 5.323, 7.176], [1.334, 5.865, 1.247], [1.927, 9.718, 3.078], [1.028, 9.16, 5.879], [10.347, 7.094, 8.858], [4.856, 4.237, 4.638], [10.815, 3.885, 3.434], [7.184, 10.905, 8.132], [6.325, 3.232, 6.615], [0.79, 2.469, 9.579], [3.234, 2.977, 10.428], [2.919, 3.958, 2.396], [0.122, 8.03, 2.387], [3.376, 1.423, 4.354], [1.959, 8.003, 8.853], [10.584, 6.922, 6.296], [9.537, 4.869, 9.348], [6.792, 10.822, 2.587], [8.923, 0.831, 5.63], [6.147, 7.726, 6.66], [8.613, 5.155, 1.706]], "Zr": [[10.789, 0.015, 6.083], [6.185, 5.463, 5.72], [6.658, 9.439, 1.097], [0.369, 8.461, 7.668], [2.017, 0.685, 2.995], [10.533, 5.595, 2.258], [1.903, 3.794, 0.772], [9.922, 9.372, 1.168], [7.603, 0.788, 9.805], [5.564, 8.349, 4.655], [4.292, 2.668, 5.705], [8.516, 6.598, 10.071], [9.757, 3.008, 10.144], [10.937, 7.929, 4.527], [0.954, 6.831, 10.333], [9.811, 5.317, 7.29], [7.168, 3.554, 2.229], [4.496, 1.492, 0.074]]}}, "run_times": ["melt and quench on the learned potential PET-MAD-S 1.6 (with VASP's single points, to correct its pressure), 4 runs (99 atoms): 7,047 to 10,570 s each on 4 vCPUs (AMD EPYC).", "r²SCAN+rVV10 relaxation in VASP, 6 runs (99 to 102 atoms): 249 to 1,304 s each on 16 vCPUs (AMD EPYC, Intel Xeon).", "r²SCAN response to a field in VASP, 4 runs (99 to 102 atoms): 1,124 to 2,703 s each on 16 vCPUs (AMD EPYC, Intel Xeon).", "r²SCAN+rVV10 force constants in VASP, 4 runs (99 to 102 atoms): 477 to 981 s each on 16 vCPUs (AMD EPYC, Intel Xeon).", "r²SCAN+rVV10 elastic constants in VASP, 5 runs (99 to 102 atoms): 745 to 1,423 s each on 16 vCPUs (AMD EPYC, Intel Xeon).", "HSE06 levels in VASP, 4 runs (99 to 102 atoms): 217 to 410 s each on 16 vCPUs (AMD EPYC).", "r²SCAN optical spectrum in VASP, 4 runs (99 to 102 atoms): 616 to 945 s each on 16 vCPUs (AMD EPYC).", "melt and quench on the learned potential PET-MAD-S 1.6, 2 runs (102 atoms): 5,128 to 8,525 s each on 4 vCPUs (AMD EPYC, Intel Xeon).", "r²SCAN+rVV10 elastic constants in VASP, with no result: 856 s on 16 vCPUs (AMD EPYC)."]}